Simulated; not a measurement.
{"formula": "NaNdTiO4", "space_group": "P4/nmm", "property": "electric field gradients and quadrupole couplings", "method": {"name": "r²SCAN", "program": "our DFT code", "known_error": "In our tests on 74 crystals, 83 quadrupole couplings of various elements lay typically 10% from the measured ones, and within 25% four times in five, though small ones can be far off."}, "notes": ["The gradients are for atoms at rest. Vzz is the tensor's principal value of largest size. A coupling is the size of eQVzz/h, for the isotope's tabulated quadrupole moment Q (Stone, IAEA, INDC(NDS)-0833, 2021). A site's number counts its element's sites in the structure's order.", "Any hyperfine field from the 4f moments of Nd is left out.", "The remaining notes are on the crystal's structure and ground state.", "Nd is calculated as trivalent, with its 4f electrons held in the core, so their moment and levels are left out. Its PAW file is pslibrary's, regenerated with an added f projector that was set by agreement with VASP.", "The gap in r²SCAN is usually too narrow, but the 4f levels that are left out, above all Pr's and Tb's, can really lie inside a wide gap, and make the real one narrower still."], "caution": "Some of these results are doubtful; see the notes after them.", "structure": {"origin_choice": 2, "cell": {"a": 3.722, "c": 13.024}, "sites": [["Na", "2c", 0.25, 0.25, 0.0825], ["Nd", "2c", 0.25, 0.25, 0.3912], ["Ti", "2c", 0.25, 0.25, 0.773], ["O", "2c", 0.25, 0.25, 0.5704], ["O", "2c", 0.25, 0.25, 0.9071], ["O", "4f", 0.75, 0.25, 0.2645]], "relaxed_in": "r²SCAN", "starting_structure": "a calculated one from the Materials Project"}, "values": {"sites": {"Na": {"Vzz_1e21_V_per_m2": -0.41, "asymmetry": 0.0, "Vzz_axis": "along c (towards a neighbouring O)", "isotope": "23Na", "quadrupole_coupling_size_MHz": 1.03, "highest_NQR_line_MHz": 0.516}, "Nd": {"Vzz_1e21_V_per_m2": null}, "Ti": {"Vzz_1e21_V_per_m2": 2.41, "asymmetry": 0.0, "isotope": "49Ti", "quadrupole_coupling_size_MHz": 14.4, "highest_NQR_line_MHz": 3.09}, "O1": {"Vzz_1e21_V_per_m2": -2.42, "asymmetry": 0.0, "isotope": "17O", "quadrupole_coupling_size_MHz": 1.5, "highest_NQR_line_MHz": 0.449}, "O2": {"Vzz_1e21_V_per_m2": -1.66, "asymmetry": 0.0, "isotope": "17O", "quadrupole_coupling_size_MHz": 1.03, "highest_NQR_line_MHz": 0.308}, "O3": {"Vzz_1e21_V_per_m2": 1.77, "asymmetry": 0.84, "isotope": "17O", "quadrupole_coupling_size_MHz": 1.09, "highest_NQR_line_MHz": 0.297}}}, "ground_state": {"method": "r²SCAN", "program": "our DFT code", "energy_above_hull_meV_per_atom": 0, "magnetic_order_without_4f_moments": "none"}, "notes_on_the_results": {"notes": ["In 10²¹ V/m², Vzz comes out as −15.7 (asymmetry 0.00) at Nd. That isn't given as a value, since the 4f electrons are frozen as a round shell, which leaves out their own gradient.", "Where the asymmetry is near 1, Vzz's sign and axis say little."]}, "run_times": {"this_property": ["Our DFT code, r²SCAN single point with electric field gradients (14 atoms, 196 k-points): 13 s on 4 vCPUs (AMD EPYC)."]}}